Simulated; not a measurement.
{"formula": "AlGeO3", "space_group": "P-31m", "property": "dielectric response", "method": {"name": "r²SCAN perturbation theory, at 0 K", "program": "dft", "known_error": "In our tests against measurements, in r²SCAN, electronic permittivities of main-group and closed-shell compounds were typically 4% too high (65 crystals), and static ones under 20 were 4% off (85, mostly measured at room temperature)."}, "notes": ["The indices and the reflectance, at normal incidence, hold well below the gap and above the vibrations, and the polarisability is by Clausius and Mossotti's relation. A single permittivity is a mean over directions, and the single index and the reflectance follow from the mean electronic permittivity. The principal indices are listed lowest first, and the birefringence is their spread.", "Tensors have x along a and y in the plane of a and b, and a Born tensor is that of the atom at its site's listed position, with a row for each direction of the field.", "The listed frequencies are harmonic, at Γ and transverse, with each degenerate set given once. Stability away from Γ wasn't calculated.", "The remaining notes are on the crystal's structure and ground state.", "The gap in r²SCAN is typically 20 to 30% too narrow, by our tests."], "structure": {"cell": {"a": 4.822, "c": 5.785}, "sites": [["Al", "2c", "1/3", "2/3", 0], ["Ge", "2e", 0, 0, 0.2916], ["O", "6k", 0.3446, 0, 0.1798]], "relaxed_in": "r²SCAN", "starting_structure": "a calculated one from the Open Quantum Materials Database"}, "values": {"static_permittivity": 7.87, "electronic_permittivity": 3.3, "ionic_permittivity": 4.56, "refractive_index": 1.82, "principal_refractive_indices": [1.787, 1.787, 1.878], "birefringence": 0.091, "reflectance_below_the_gap": 0.084, "electronic_polarisability_Å3_per_formula_unit": 6.04, "static_permittivity_tensor": [[6.84, 0, 0], [0, 6.84, 0], [0, 0, 9.93]], "electronic_permittivity_tensor": [[3.19, 0, 0], [0, 3.19, 0], [0, 0, 3.53]], "born_charges_e": [{"site": "Al", "mean": 3.15, "tensor": [[3.29, 0, 0], [0, 3.29, 0], [0, 0, 2.88]]}, {"site": "Ge", "mean": 2.85, "tensor": [[2.77, 0, 0], [0, 2.77, 0], [0, 0, 3.02]]}, {"site": "O", "mean": -2.0, "tensor": [[-2.37, 0, 0.78], [0, -1.67, 0], [0.73, 0, -1.97]]}], "infrared_active_frequencies_cm-1": [230, 330, 405, 542, 558, 674, 692], "permittivity_that_each_adds": [1.45, 0.15, 0.4, 0.26, 1.23, 0.65, 0.42], "other_optical_frequencies_cm-1": [202, 286, 321, 353, 477, 501, 537, 544, 593, 768, 821], "highest_polar_longitudinal_frequency_cm-1": 855}, "ground_state": {"method": "r²SCAN", "program": "dft", "energy_above_hull_meV_per_atom": 19, "magnetic_order": "none"}, "notes_on_the_results": {"notes": ["Of the 4.56 that the ions add to the mean permittivity, 1.45 comes from the vibration at 230 cm⁻¹ (kinetic energy 49% O and 44% Ge), 1.23 from that at 558 cm⁻¹ (73% O and 25% Al) and 0.65 from that at 674 cm⁻¹ (89% O and 11% Ge). The polar vibrations' mean frequency, weighted by what each adds and taken over inverse squares, is 345 cm⁻¹.", "The lowest optical vibration's kinetic energy is 72% Ge and 28% O, and the highest one's 94% O.", "The structure's symmetry forbids piezoelectricity."]}, "run_times": {"this_property": ["r²SCAN DFPT Γ-point phonons, permittivity and Born charges with their ground state (10 atoms, 81 k-points, further k-points of its own for the field's response): 22 s on 4 vCPUs (AMD EPYC 9R45)."]}}